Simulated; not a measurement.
{"formula": "Ba2MgPd3Sn4", "space_group": "P-4m2", "property": "plasma frequency and Fermi velocity", "method": {"name": "r²SCAN", "program": "The DFT code and BoltzTraP2 26.3.1", "known_error": "In our tests on 28 metals, its plasma frequencies missed the measured ones by 13% in the median and were mostly too high, most of all in the magnets Fe and FeSn, at 1.7 and 2.6 times the measured."}, "notes": ["BoltzTraP2 interpolated the bands from 1350 irreducible k-points. The sums over the Fermi surface are at 300 K, without spin–orbit coupling. The plasma frequency is Drude's, unscreened. All electrons are taken to have one mean free path λ, which isn't calculated. Correlations that make electrons heavier are left out."], "values": {"plasma_frequency_eV": 4.24, "rms_fermi_velocity_1e5_m_per_s": 5.86, "resistivity_times_mean_free_path_1e-16_ohm_m2": 16.6, "lowest_plasma_frequency_eV": 2.99, "highest_plasma_frequency_eV": 4.75, "resistivity_times_mean_free_path_along_best_axis_1e-16_ohm_m2": 13.4, "resistivity_times_mean_free_path_along_worst_axis_1e-16_ohm_m2": 32.6}, "structure": {"cell": {"a": 4.74, "c": 11.294}, "sites": [["Ba", "2g", 0, 0.5, 0.252], ["Mg", "1a", 0, 0, 0], ["Pd", "1b", 0.5, 0.5, 0], ["Pd", "2g", 0, 0.5, 0.6207], ["Sn", "1c", 0.5, 0.5, 0.5], ["Sn", "1d", 0, 0, 0.5], ["Sn", "2g", 0, 0.5, 0.8637]], "relaxed_in": "r²SCAN", "starting_structure": "a calculated one from the Alexandria database"}, "ground_state": {"method": "r²SCAN", "program": "dft", "energy_above_hull_meV_per_atom": 60, "magnetic_order": "none"}, "notes_on_the_results": {"notes": ["The plasma frequency is 4.75 eV in the ab plane and 2.99 along c, with a root mean square of 4.24. On their own k-mesh, these sums have 0.51 states per eV and atom at the Fermi level.", "The resistivity times λ is 13.4 × 10⁻¹⁶ Ω m² in the ab plane and 32.6 along c, with a harmonic mean of 16.6."]}, "run_times": {"this_property": ["r²SCAN single point with band energies (10 atoms, 196 k-points, bands at 40 k-points): 31 s on 4 vCPUs (AMD EPYC).", "r²SCAN single point with band energies, 8 runs (10 atoms, 196 k-points): from 15 s (bands at 92 k-points) to 72 s (bands at 1,350 k-points) on 16 vCPUs, summing to 4.7 min.", "BoltzTraP2, band interpolation and Boltzmann transport, 5 runs (10 atoms): from 5 s (7 bands, 40 irreducible k-points) to 18 s (7 bands, 1,350 irreducible k-points) on 4 vCPUs (AMD EPYC), summing to 42 s.", "Together these used 80 vCPU-minutes."]}}